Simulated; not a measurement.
{"formula": "KAuO", "space_group": "I4/mmm", "property": "Mössbauer parameters", "of": {"nucleus": "197Au"}, "method": {"name": "r²SCAN", "program": "dft", "known_error": "Those of linear gold(I) were 11 to 38% too small, and those of square-planar gold(III) up to 1.9 mm/s off, most of all where the measured one is near zero."}, "notes": ["Spin–orbit coupling is left out, which can move the gradients at and beside Au. In our tests it moved some heavy elements' by next to nothing, and Bi's in Bi₂Se₃ by over half.", "The line was fitted to shifts from −1.47 to +2.45 mm/s, so one outside that range may be further off.", "The remaining notes are on the crystal's structure and ground state.", "In our tests on compounds of Rh, Ir, Pd, Pt or Au with oxygen or a halogen, the gap in r²SCAN was typically 30 to 50% narrower than HSE06's, which may itself be too wide."], "structure": {"cell": {"a": 9.723, "c": 5.499}, "sites": [["K", "8i", 0.3121, 0, 0], ["Au", "8h", 0.3468, 0.3468, 0], ["O", "8j", 0.2047, 0.5, 0]], "relaxed_in": "r²SCAN", "starting_structure": "a calculated one, made by putting other elements into a structure from the Materials Project or the Crystallography Open Database and relaxing it with the learned potential PET-OMat"}, "values": {"sites": {"Au": {"isomer_shift_mm_per_s": null, "quadrupole_splitting_mm_per_s": -4.51, "Vzz_1e21_V_per_m2": -42.4, "asymmetry": 0.16, "Vzz_axis": "at right angles to c (towards a neighbouring O)"}}}, "ground_state": {"method": "r²SCAN", "program": "dft", "energy_above_hull_meV_per_atom": 0, "magnetic_order": "none"}, "notes_on_the_results": {"notes": ["The parameters are for atoms at rest. Velocities are for the γ ray of 77.3 keV. The splitting has the sign of eQVzz, for the ground level's tabulated quadrupole moment Q of +547 mb (Stone, IAEA, INDC(NDS)-0833, 2021).", "At Au the isomer shift comes out as +3.22 mm/s.", "By Löwdin's projections in the DFT code, Au's d orbitals hold 9.54 electrons, and dxy + dx²−y² − (dxz + dyz)/2 − dz² is +0.42, with z along the axis of Vzz. These counts move charge from anions to cations, so they compare only between sites with like neighbours, and to about 0.03 electron. A positive imbalance makes Vzz more positive, but uneven p orbitals, which aren't counted, often outweigh it.", "The isomer shift is against a source in Pt, from the density at the nucleus by a straight line that is fitted to the measured shifts of 12 sites. It misses those by nearly a fifth of their range, so the shift isn't given as a value."]}, "run_times": {"this_property": ["r²SCAN single point with electric field gradients (12 atoms, 160 k-points): 29 s on 4 vCPUs (Intel Xeon).", "r²SCAN single point (12 atoms, 160 k-points): 30 s on 4 vCPUs (Intel Xeon).", "Together these used 3.9 vCPU-minutes."]}}